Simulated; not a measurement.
{"material": "amorphous SiO₂/largely crystalline HfO₂ with an oxide layer of 75% Ti and 25% Nb", "family": "dipole layers between amorphous silica and largely crystalline hafnia", "design": {"dopant": "Ti", "codopant": "Nb", "share": 25}, "added_cations_1e14_per_cm2": {"Nb": 1.81, "Ti": 5.44}, "method": "Learned potentials made this structure. NEP89 quenched the two films, and PET-MAD relaxed them, and then, with every mass set to 25 u, melted the middle of the stack at 5000 K, held it at 3200 K for 4.5 ps, cooled it to 1400 K in 9 ps and then to 100 K, and relaxed it. r²SCAN at 500 eV (PAW, Γ point, dipole correction) then relaxed it for up to 12 steps, towards 0.12 eV/Å. Atoms tagged 0 stayed where the potentials put them, and those tagged 2 moved as one body. The undoped stacks' and crystalline oxides' values were calculated beforehand in the DFT code, with the same PAW files. A threshold shift is the vacuum step of a blank, which is the same stack with a layer of HfO₂, less this stack's.", "check_against_measurements": "This method missed its check: for six elements, differences between mean shifts were 0.32 V off, where 0.25 was allowed and predicting no change gives 0.44. That supports a large change's direction, and not its size. The other quantities are unchecked. No measured shift was compared for Nb. Measured with Ti alone, in other stacks: about +0.25 V for 1 nm of its oxide (Maeng et al., Applied Physics Letters 96, 082905, 2010).", "limits": "There is no silicon channel, gate metal or fixed charge, and the layer was put at the interface by hand. The potentials have no explicit long-range electrostatics. PET-MAD's energies favour large dipoles more than r²SCAN's do, so it probably exaggerates differences between layers. The slab's free faces can set its gap. The melt's height is fixed by an assumed volume for each oxide, which the added thickness mostly repeats.", "note": "This is one small glass. Its step scatters from glass to glass by 0.6 to 1.2 V, depending on the layer, so only the mean of many is a prediction. A state's shares are as the DFT code divides it among the atoms, and another division would give other shares.", "zero_of_the_shifts": "The blank only adds HfO₂ to HfO₂, which should shift nothing, yet its vacuum step lies 0.26 ± 0.05 V from that of the stack with no layer, for an unknown cause. So the zero of these shifts is unsure by about that much, and those from the blank were mostly more negative than the measured ones. This layer's mean shift is negative from the blank and positive from the stack with no layer, so the calculation doesn't show which way it moves a threshold.", "threshold_shift_of_all_cells_V": {"mean": -0.107, "standard_error": 0.066, "cells": 125, "mean_from_the_stack_with_no_layer": 0.155}, "r2SCAN": {"vacuum_step_hafnia_less_silica_eV": -1.69, "slab_gap_eV": 3.302, "highest_filled_state_shares": {"O": 0.95, "Si": 0.0, "Hf": 0.04, "Ti": 0.0, "Nb": 0.0}, "lowest_empty_state_shares": {"O": 0.23, "Si": 0.0, "Hf": 0.06, "Ti": 0.7, "Nb": 0.01}, "threshold_shift_V": 0.942, "largest_force_left_eV_per_angstrom": 0.106, "dopants": {"Nb": {"effective_coordination_number": 4.12, "oxygen_bond_angstrom": 1.872, "share_of_its_oxygens_on_Si": 0.44, "share_of_its_oxygens_on_Hf": 0.33}, "Ti": {"effective_coordination_number": 4.28, "oxygen_bond_angstrom": 1.851, "share_of_its_oxygens_on_Si": 0.43, "share_of_its_oxygens_on_Hf": 0.39}}, "Si_O_Si_bridges": 41, "oxygens_on_one_Si": 14, "O_O_bonds": 0}, "structure_from_the_learned_potentials": {"cell_angstrom": [10.5, 10.5, 29.0], "elements": "O Si Si O Si Si O O O O O O O O Si Si O Si O O Si O Si O O O O O O O O O Si Si Si Si O Si O O O O O O O O O Si Si Si O O Si O Si Si Si O O Si O Si O O O O O O O O Si O O O O Hf O Hf Hf O O Hf O O Hf O O O O O O O O O Hf O O O O Hf Hf O Hf Hf Hf O O Hf O Hf O O Hf Hf Hf O Hf O Hf Hf O Hf O O O O O O O O O O O O Hf O O Hf O O Hf Hf O O O O O Ti Ti Nb O Ti O O Ti O Nb Ti O O O O O O O Ti O O O", "tags": "0011110101001001111010101000011110000011100111111000010001011110000010012121122121112112222211121212122112222122222112121111111221211112222112121111111111111111111111111", "positions_angstrom": [[3.792, 8.636, 7.596], [7.759, 6.128, 5.863], [9.871, 1.101, 9.437], [2.886, 2.272, 10.042], [0.435, 8.568, 8.985], [0.37, 5.356, 13.87], [2.529, 9.743, 5.667], [4.089, 5.063, 9.772], [0.84, 8.974, 7.47], [9.818, 7.348, 8.97], [9.82, 1.981, 7.999], [0.315, 0.647, 5.979], [1.782, 8.091, 9.811], [5.934, 2.507, 5.573], [5.158, 8.145, 8.338], [10.213, 10.492, 13.752], [7.98, 2.985, 11.407], [3.192, 1.068, 9.012], [0.962, 10.086, 12.812], [5.305, 6.587, 7.955], [7.421, 1.416, 11.236], [7.894, 6.068, 7.474], [4.778, 4.894, 11.23], [7.062, 10.428, 5.527], [6.652, 3.329, 9.222], [6.581, 5.103, 5.415], [7.075, 1.338, 7.725], [5.059, 8.904, 5.29], [7.426, 7.683, 5.454], [4.681, 8.197, 9.883], [3.242, 8.649, 11.989], [4.153, 2.745, 16.279], [7.453, 4.142, 10.364], [0.003, 4.905, 6.002], [1.467, 10.311, 6.752], [2.9, 5.617, 5.796], [6.392, 8.9, 7.595], [5.436, 4.038, 5.88], [4.437, 3.411, 11.782], [4.148, 5.951, 12.243], [6.044, 1.214, 10.388], [0.161, 3.307, 5.849], [8.515, 2.015, 5.676], [6.386, 5.105, 11.111], [9.933, 1.549, 13.418], [8.454, 0.782, 10.168], [0.087, 2.121, 10.484], [3.179, 2.406, 11.641], [6.063, 1.836, 8.881], [7.073, 1.446, 6.106], [10.377, 5.223, 7.601], [4.625, 1.343, 8.304], [3.629, 8.592, 5.96], [8.669, 5.007, 9.733], [6.535, 8.962, 5.956], [9.963, 1.967, 6.379], [4.356, 5.309, 8.22], [10.163, 4.5, 12.683], [9.2, 5.596, 5.281], [3.439, 5.832, 13.702], [3.169, 10.269, 9.932], [3.191, 8.731, 10.38], [10.469, 10.075, 9.474], [1.372, 5.433, 5.328], [4.016, 4.548, 5.209], [2.956, 5.472, 7.422], [5.168, 4.098, 7.496], [2.117, 0.875, 7.826], [3.53, 1.036, 12.42], [3.246, 7.139, 5.388], [9.157, 5.873, 8.454], [1.835, 2.962, 12.371], [4.252, 7.556, 23.791], [0.251, 7.709, 16.494], [0.755, 10.37, 23.746], [6.139, 0.512, 19.7], [4.105, 6.43, 19.957], [0.754, 3.75, 22.256], [4.255, 9.002, 22.269], [2.403, 6.628, 18.092], [6.006, 5.165, 21.774], [2.37, 5.221, 19.644], [7.691, 4.5, 20.0], [6.657, 10.2, 17.95], [4.253, 3.75, 22.258], [9.94, 4.562, 17.852], [1.614, 1.632, 16.234], [6.006, 10.415, 21.784], [0.753, 5.116, 23.731], [7.752, 10.37, 23.745], [7.756, 5.117, 23.731], [2.504, 5.164, 21.775], [8.138, 1.407, 19.35], [0.068, 10.075, 15.346], [2.617, 0.04, 19.598], [7.751, 2.312, 23.787], [9.652, 9.676, 17.988], [7.751, 7.557, 23.79], [3.569, 0.749, 17.728], [6.003, 6.412, 23.361], [7.687, 8.388, 18.254], [4.252, 2.31, 23.789], [0.754, 9.004, 22.271], [0.72, 3.524, 16.866], [7.572, 1.648, 17.177], [2.504, 2.635, 21.974], [9.504, 7.889, 21.979], [7.754, 9.003, 22.27], [9.502, 10.416, 21.789], [5.835, 5.3, 19.612], [6.003, 7.889, 21.978], [2.503, 10.416, 21.787], [9.503, 6.411, 23.361], [9.502, 1.168, 23.37], [2.503, 6.412, 23.361], [0.747, 9.26, 20.173], [9.596, 5.244, 19.653], [0.754, 2.312, 23.786], [9.626, 0.181, 19.752], [6.003, 1.165, 23.368], [2.357, 9.095, 18.209], [0.699, 7.858, 18.506], [4.22, 3.957, 20.097], [4.177, 1.331, 19.994], [0.708, 3.99, 20.208], [6.249, 7.123, 18.795], [9.673, 1.981, 16.966], [9.503, 2.637, 21.975], [4.258, 10.368, 23.743], [0.575, 4.448, 15.187], [4.255, 5.116, 23.731], [7.817, 9.387, 20.117], [0.784, 6.485, 19.97], [0.861, 0.993, 18.854], [4.02, 7.836, 18.53], [9.504, 5.164, 21.774], [6.002, 2.636, 21.975], [7.752, 3.751, 22.256], [2.504, 7.89, 21.979], [4.322, 9.26, 19.991], [4.115, 2.73, 18.386], [2.504, 1.167, 23.369], [6.032, 2.159, 18.454], [0.754, 7.556, 23.79], [6.203, 5.898, 15.436], [1.839, 5.892, 13.464], [7.19, 0.832, 12.691], [6.767, 0.084, 14.301], [2.749, 10.036, 13.068], [5.525, 7.588, 15.22], [5.164, 4.62, 17.765], [5.395, 4.207, 15.932], [7.895, 0.445, 15.629], [9.045, 9.361, 13.666], [3.634, 0.972, 15.929], [3.862, 7.229, 14.459], [9.514, 8.129, 15.221], [0.33, 0.592, 16.95], [9.858, 6.625, 14.154], [6.326, 8.796, 14.054], [4.978, 8.295, 16.818], [6.86, 3.151, 16.044], [4.056, 4.64, 14.582], [9.162, 7.127, 18.824], [2.328, 3.812, 18.086], [0.051, 2.786, 12.18], [7.939, 7.984, 16.203], [5.286, 0.697, 15.107], [2.932, 10.119, 14.844]]}, "structure_after_r2SCAN": {"cell_angstrom": [10.5, 10.5, 29.0], "elements": "O Si Si O Si Si O O O O O O O O Si Si O Si O O Si O Si O O O O O O O O O Si Si Si Si O Si O O O O O O O O O Si Si Si O O Si O Si Si Si O O Si O Si O O O O O O O O Si O O O O Hf O Hf Hf O O Hf O O Hf O O O O O O O O O Hf O O O O Hf Hf O Hf Hf Hf O O Hf O Hf O O Hf Hf Hf O Hf O Hf Hf O Hf O O O O O O O O O O O O Hf O O Hf O O Hf Hf O O O O O Ti Ti Nb O Ti O O Ti O Nb Ti O O O O O O O Ti O O O", "tags": "0011110101001001111010101000011110000011100111111000010001011110000010012121122121112112222211121212122112222122222112121111111221211112222112121111111111111111111111111", "positions_angstrom": [[3.792, 8.636, 7.596], [7.759, 6.128, 5.863], [9.892, 1.12, 9.446], [2.921, 2.278, 10.051], [0.435, 8.574, 8.988], [0.432, 5.477, 13.853], [2.529, 9.743, 5.667], [4.082, 5.077, 9.772], [0.84, 8.974, 7.47], [9.815, 7.356, 8.965], [9.82, 1.981, 7.999], [0.315, 0.647, 5.979], [1.78, 8.095, 9.82], [5.934, 2.507, 5.573], [5.158, 8.145, 8.338], [10.298, 10.617, 13.741], [7.971, 3.032, 11.398], [3.194, 1.068, 9.012], [1.064, 10.238, 12.809], [5.305, 6.587, 7.955], [7.442, 1.464, 11.225], [7.894, 6.068, 7.474], [4.8, 4.943, 11.216], [7.062, 10.428, 5.527], [6.659, 3.343, 9.209], [6.581, 5.103, 5.415], [7.075, 1.338, 7.725], [5.059, 8.904, 5.29], [7.426, 7.683, 5.454], [4.678, 8.211, 9.883], [3.244, 8.676, 12.0], [4.186, 2.935, 16.26], [7.454, 4.17, 10.345], [0.003, 4.905, 6.002], [1.467, 10.311, 6.752], [2.9, 5.617, 5.796], [6.392, 8.9, 7.595], [5.436, 4.038, 5.88], [4.495, 3.457, 11.777], [4.181, 6.022, 12.212], [6.062, 1.236, 10.388], [0.161, 3.307, 5.849], [8.515, 2.015, 5.676], [6.402, 5.164, 11.068], [9.988, 1.669, 13.423], [8.479, 0.808, 10.18], [0.117, 2.142, 10.493], [3.251, 2.433, 11.638], [6.066, 1.847, 8.876], [7.073, 1.446, 6.106], [10.377, 5.223, 7.601], [4.625, 1.343, 8.304], [3.629, 8.592, 5.96], [8.692, 5.006, 9.732], [6.535, 8.962, 5.956], [9.963, 1.967, 6.379], [4.356, 5.309, 8.22], [10.266, 4.601, 12.655], [9.2, 5.596, 5.281], [3.501, 5.978, 13.685], [3.163, 10.275, 9.935], [3.187, 8.739, 10.388], [10.487, 10.089, 9.481], [1.372, 5.433, 5.328], [4.016, 4.548, 5.209], [2.956, 5.472, 7.422], [5.168, 4.098, 7.496], [2.117, 0.875, 7.826], [3.647, 1.075, 12.42], [3.246, 7.139, 5.388], [9.157, 5.873, 8.454], [1.919, 2.996, 12.386], [4.287, 7.862, 23.772], [0.284, 7.883, 16.491], [0.789, 10.676, 23.727], [6.13, 0.728, 19.659], [4.149, 6.688, 19.938], [0.789, 4.056, 22.237], [4.289, 9.308, 22.25], [2.453, 6.866, 18.07], [6.041, 5.471, 21.756], [2.41, 5.473, 19.613], [7.725, 4.746, 20.012], [6.681, 10.406, 17.914], [4.288, 4.055, 22.24], [9.966, 4.752, 17.84], [1.649, 1.811, 16.21], [6.041, 10.721, 21.766], [0.788, 5.421, 23.712], [7.786, 10.675, 23.727], [7.791, 5.422, 23.712], [2.539, 5.47, 21.756], [8.177, 1.629, 19.277], [0.136, 10.203, 15.33], [2.639, 0.297, 19.579], [7.786, 2.618, 23.768], [9.698, 9.878, 17.973], [7.786, 7.862, 23.771], [3.612, 0.964, 17.728], [6.038, 6.717, 23.342], [7.737, 8.609, 18.23], [4.286, 2.616, 23.77], [0.789, 9.309, 22.253], [0.746, 3.695, 16.873], [7.588, 1.801, 17.126], [2.539, 2.941, 21.955], [9.539, 8.195, 21.961], [7.788, 9.308, 22.251], [9.537, 10.721, 21.771], [5.88, 5.548, 19.591], [6.038, 8.194, 21.959], [2.538, 10.722, 21.768], [9.538, 6.716, 23.342], [9.537, 1.474, 23.351], [2.538, 6.717, 23.342], [0.778, 9.527, 20.158], [9.627, 5.485, 19.622], [0.788, 2.618, 23.767], [9.654, 0.424, 19.728], [6.038, 1.47, 23.349], [2.398, 9.325, 18.211], [0.741, 8.097, 18.486], [4.268, 4.222, 20.07], [4.178, 1.605, 19.985], [0.748, 4.251, 20.188], [6.3, 7.367, 18.805], [9.698, 2.16, 16.924], [9.537, 2.942, 21.957], [4.292, 10.674, 23.724], [0.621, 4.565, 15.169], [4.289, 5.421, 23.713], [7.857, 9.637, 20.091], [0.819, 6.732, 19.943], [0.888, 1.232, 18.817], [4.063, 8.083, 18.513], [9.539, 5.47, 21.755], [6.036, 2.942, 21.956], [7.787, 4.057, 22.238], [2.539, 8.196, 21.96], [4.386, 9.548, 19.953], [4.153, 2.971, 18.367], [2.538, 1.472, 23.35], [6.056, 2.354, 18.416], [0.788, 7.862, 23.771], [6.29, 6.044, 15.391], [1.897, 6.056, 13.484], [7.241, 0.912, 12.694], [6.814, 0.238, 14.327], [2.84, 10.095, 13.084], [5.629, 7.742, 15.21], [5.241, 4.821, 17.735], [5.456, 4.38, 15.903], [8.006, 0.562, 15.611], [9.156, 9.459, 13.635], [3.674, 1.166, 15.929], [3.98, 7.378, 14.412], [9.556, 8.257, 15.196], [0.353, 0.771, 16.908], [9.906, 6.732, 14.159], [6.395, 8.96, 14.036], [5.029, 8.452, 16.79], [6.894, 3.287, 15.976], [4.103, 4.788, 14.572], [9.195, 7.349, 18.81], [2.36, 4.032, 18.07], [0.137, 2.873, 12.165], [7.966, 8.15, 16.184], [5.374, 0.85, 15.21], [3.02, 10.258, 14.864]]}, "run_times": ["melt and quench of 2 cells with the learned potential PET-MAD, 64 runs (169 atoms): 2,472 to 5,498 s each on 4 vCPUs (AMD EPYC, Intel Xeon).", "r²SCAN relaxation, 127 runs (169 atoms): 113 to 826 s each on 16 vCPUs (AMD EPYC, Intel Xeon).", "HSE06 single point, 4 runs (169 atoms): 507 to 950 s each on 16 vCPUs (AMD EPYC, Intel Xeon)."]}